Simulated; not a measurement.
{"formula": "Y2CuAuO4", "space_group": "P-6m2", "property": "Pockels effect", "method": {"name": "r²SCAN perturbation theory for χ⁽²⁾, the Raman tensors, the Born charges and the vibrations at Γ, in a clamped cell at 0 K and at low optical frequency", "program": "The DFT code, with our own scripts for combining those by Veithen, Gonze and Ghosez's formula", "known_error": "In our tests on ten bulk crystals with gaps over 1.5 eV in r²SCAN, a main entry was typically 16% from the measured one and 0.6 to 1.3 times it, but three or four times off against films of AlN and GaN, and other entries were rougher."}, "notes": ["r is in Voigt's notation, with x along a and z along c. Symmetry gives the entries that aren't listed, and all change sign in the inverted crystal.", "Each largest value is over all polarisations of the light and directions of the field. The field's sense, which isn't given, is the one that makes r positive, and its parts' signs follow that.", "A field E changes the refractive index n by −n³rE/2.", "Copper's filled 3d levels lie too high in r²SCAN, which often makes the gap far too narrow, so the electrons' response may be several times too large.", "The values leave out spin–orbit coupling.", "The remaining notes are on the crystal's structure and ground state.", "r²SCAN binds monovalent Cu in oxides too weakly against divalent Cu and the metal, by about 0.1 eV for each Cu atom in our test against measurement. So it makes Cu₂O unstable against CuO and Cu, though the real one is stable.", "r²SCAN puts Cu's and Ag's filled d levels too high, so such a compound's gap is typically 0.8 to 1.5 eV too narrow, and can close."], "structure": {"cell": {"a": 3.545, "c": 11.691}, "sites": [["Y", "2g", 0, 0, 0.2421], ["Cu", "1c", "1/3", "2/3", 0], ["Au", "1f", "2/3", "1/3", 0.5], ["O", "2h", "1/3", "2/3", 0.1546], ["O", "2i", "2/3", "1/3", 0.3272]], "relaxed_in": "r²SCAN", "starting_structure": "a calculated one from the Open Quantum Materials Database"}, "values": {"largest_r_pm_per_V": 0.21, "largest_n3r_pm_per_V": 2.38, "largest_n3r_over_the_permittivity_along_the_field_pm_per_V": 0.21, "of_the_largest_r": {"light_polarised": "along a", "field": "at θ = 90° from z and φ = 90° from x", "electrons_part_pm_per_V": 0.18, "ions_part_pm_per_V": 0.03, "clamped_permittivity_along_the_field": 11.6, "vibrations_that_give_most": [{"frequency_cm-1": 78, "part_pm_per_V": -0.34, "kinetic_energy": "59% on Au, 19% on Y and 18% on Cu"}, {"frequency_cm-1": 122, "part_pm_per_V": 0.32, "kinetic_energy": "67% on Cu and 29% on Y"}, {"frequency_cm-1": 333, "part_pm_per_V": 0.13, "kinetic_energy": "82% on O and 16% on Y"}]}, "r_pm_per_V": {"r22": -0.21}, "electrons_parts_pm_per_V": {"r22": -0.18}, "ions_parts_pm_per_V": {"r22": -0.03}, "refractive_indices_for_light_polarised": {"across c": 2.255, "along c": 2.12}}, "ground_state": {"method": "r²SCAN", "program": "dft", "energy_above_hull_meV_per_atom": 95, "magnetic_order": "none"}, "notes_on_the_results": {"notes": ["The electrons' response keeps r²SCAN's own gap, which is about 3.1 eV on its k-mesh, though a mesh can miss the band edges. The cell is clamped, as above its acoustic resonances, so the part that a piezoelectric strain adds is left out.", "The product n³r is largest for about the same light and field as r.", "The ratio of n³r to the clamped permittivity along the field is largest for about the same light and field as r."]}, "run_times": {"this_property": ["r²SCAN DFPT Raman tensors and χ⁽²⁾ with their ground state (8 atoms, 98 k-points, 300-point k-mesh for the density and further k-points of its own for the field's response): 59 s on 16 vCPUs (Intel Xeon).", "r²SCAN DFPT Γ-point phonons, permittivity and Born charges with their ground state (8 atoms, 192 k-points, further k-points of its own for the field's response): 48 s on 16 vCPUs (Intel Xeon).", "Together these used 29 vCPU-minutes."]}}